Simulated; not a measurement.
{"formula": "RbCaAlTe3", "space_group": "Cmcm", "property": "refractive index and optical absorption", "method": {"name": "r²SCAN+rVV10 by independent particles, moved to HSE06's gap, without excitons, local fields, phonons or spin–orbit coupling", "program": "dft", "known_error": "In our tests on 54 crystals with direct gaps over 1.2 eV, it missed the refractive index measured below the gap by 3% on average, while Abbe numbers were about a quarter too high, and absorption near the edge was often only half the measured."}, "notes": ["If p, d or f levels of Te form a band edge, spin–orbit coupling mixes them, which can brighten a weak or forbidden transition, though not one that parity forbids, and can shrink the spread between polarisations.", "The onsets share the error of HSE06's gap. In our tests on 150 semiconductors to which it gave 1 to 4 eV, HSE06 missed the measured gap by 0.3 eV on average, and was up to about 1 eV too narrow in ionic ones.", "The remaining notes are on the crystal's structure and ground state.", "The gap in r²SCAN+rVV10 is typically 20 to 30% too narrow, by our tests.", "With spin–orbit coupling a gap in r²SCAN+rVV10 is usually too narrow, so it needn't be nearer the real one than the gap without."], "caution": "Some of these results are doubtful; see the notes after them.", "values": {"refractive_index_at_long_wavelengths": 2.33, "electronic_permittivity": 5.42, "refractive_index_at_589_nm": 2.5, "refractive_index_at_589_nm_by_polarisation": {"along a": 2.52, "along b": 2.45, "along c": 2.54}, "birefringence_at_long_wavelengths": 0.076, "birefringence_at_589_nm": 0.088, "abbe_number": null, "onset_of_direct_absorption_at_1_per_μm_eV": 2.52, "onset_above_band_gap_eV": 0.55, "onset_of_direct_absorption_at_10_per_μm_eV": 3.82, "direct_absorption_at_589_nm_per_μm": 0.42, "efficiency_of_an_ideal_solar_cell_0.5_μm_thick_by_direct_absorption_percent": 12.2}, "structure": {"cell": {"a": 4.391, "b": 16.089, "c": 12.057}, "sites": [["Rb", "4c", 0, 0.2575, 0.25], ["Ca", "4a", 0, 0, 0], ["Al", "4c", 0, 0.5457, 0.25], ["Te", "4c", 0, 0.9416, 0.25], ["Te", "8f", 0, 0.3689, 0.5693]], "relaxed_in": "r²SCAN+rVV10", "starting_structure": "a calculated one from the Open Quantum Materials Database"}, "ground_state": {"method": "r²SCAN+rVV10", "program": "dft", "energy_above_hull_meV_per_atom": 32, "magnetic_order": "none"}, "notes_on_the_results": {"notes": ["Every transition is moved up by 0.35 eV, which makes the least direct gap 1.97 eV, as in HSE06. That is also its band gap.", "The transition across r²SCAN+rVV10's least direct gap, at Γ, is weak: its Kane energy 2|p|²/m is 0.45 eV, as a mean over polarisations (1.4 along a, 0.00 along b and 0.00 along c). The first transition at that point whose mean Kane energy is 1 eV or more lies 0.53 eV higher.", "Direct absorption that is under 1 per μm, but can still matter in a thick piece, begins at the least direct gap of 1.97 eV.", "Some polarisation reaches 1 per μm at 2.04 eV, but from 2.28 to 2.49 eV none does, and only at 2.75 eV do they all. By axis, it is first reached at 2.04 eV along a, 2.50 eV along b and 2.75 eV along c. In between, the strongest absorption falls back to 0.56 per μm, at 2.48 eV.", "Up to 9 eV, the mean ε₂, smoothed by 0.1 eV, has peaks of 10 at 4.7 eV and 9.3 at 6.2 eV.", "Light of 589 nm lies above the direct gap, so the index there is the real part of a complex one, which we haven't tested and which can change fast with the wavelength. The mean index rises by 0.1559 from 656 to 486 nm, for an Abbe number of 9.6, which doesn't count, since the crystal absorbs at or near those wavelengths.", "Sunlight (AM1.5G) offers 15.2 mA/cm² above the band gap of 1.97 eV, of which a film 500 nm thick on a mirror, with no reflection at its front, absorbs 8.0. With only the radiative loss of a perfect absorber with that gap, a film's efficiency would be 12.2%.", "Spin–orbit coupling, which is left out, narrows the least direct gap by 0.16 eV, and may move the onsets by as much. The absorption at 589 nm could then be much stronger.", "A weaker band lies below the main absorption, and the onset at 1 per μm may be either's."]}, "run_times": {"this_property": ["HSE06 single point with band energies (12 atoms, 24 k-points, bands at 2 k-points): 33 s on 16 vCPUs (Intel Xeon).", "r²SCAN+rVV10 single point with independent-particle optics (12 atoms, 40 k-points, 20-point k-mesh for the optics, 153 bands, k·p interpolation between the k-points): 2.7 min on 4 vCPUs (Intel Xeon).", "r²SCAN+rVV10 single point with independent-particle optics (12 atoms, 40 k-points, 1 k-point for the optics, 35 empty bands): 56 s on 4 vCPUs (Intel Xeon).", "Together these used 23 vCPU-minutes."]}}